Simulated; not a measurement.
{"formula": "CdIrAsO6", "space_group": "P-31c", "property": "magnetic ordering temperature, exchange couplings and magnons", "method": {"name": "r²SCAN linear response, with a classical Monte Carlo", "program": "The DFT code and UppASD 6.0.2"}, "notes": ["These values belong to the calculated collinear order, which may well not be the real one, and another order would have others.", "The spins are turned slightly, with all the electrons free to relax, and the energy is mapped on E = −Σ J e·e over pairs of unit vectors, so a positive J favours parallel spins.", "The Curie–Weiss temperature is much rougher than an ordering temperature, and can have the wrong sign where couplings compete.", "A coupling's neighbours are the number of such pairs that an atom of its first site has, on average.", "The values leave out spin–orbit coupling.", "The remaining notes are on the crystal's structure and ground state.", "Without a U, r²SCAN can turn an insulating oxide or halide with moments into a metal.", "The magnetic orders were compared without spin–orbit coupling, which is strong on Ir, and can change which is lowest.", "r²SCAN can give a metal moments that are too large, or that the real one lacks, and can choose the wrong order."], "caution": "Some of these results are doubtful; see the notes after them.", "values": {"neel_temperature_K": 184, "mean_field_temperature_K": 311, "curie_weiss_temperature_K": 281, "model_keeps_the_order": true, "magnon_bandwidth_meV": 137, "fastest_magnon_speed_km_per_s": 8.4, "slowest_magnon_speed_km_per_s": 2.8, "mean_spins_with_what_they_induce_μB": {"Ir": 1.96}, "chief_couplings": [{"pair": "Ir–Ir", "distance_Å": 5.05, "neighbours": 6, "spins": "parallel", "J_meV": 14.4}, {"pair": "Ir–Ir", "distance_Å": 5.6, "neighbours": 6, "spins": "opposed", "J_meV": -0.6}, {"pair": "Ir–Ir", "distance_Å": 8.74, "neighbours": 6, "spins": "parallel", "J_meV": -1.6}]}, "structure": {"cell": {"a": 5.047, "c": 9.566}, "sites": [["Cd", "2b", 0, 0, 0], ["Ir", "2c", "1/3", "2/3", 0.25], ["As", "2d", "2/3", "1/3", 0.25], ["O", "12i", 0.0162, 0.3764, 0.6429]], "relaxed_in": "r²SCAN", "starting_structure": "a calculated one from the Alexandria database"}, "ground_state": {"method": "r²SCAN", "program": "dft", "energy_above_hull_meV_per_atom": 49, "magnetic_order": "antiferromagnetic"}, "notes_on_the_results": {"notes": ["An oxide or a halide without a gap is often a false metal, whose couplings can be far from the real crystal's.", "In this calculation it is a metal. The moment on O (0.14 μB) counts as induced, and not as a spin. Induced moments are by Hirshfeld's partitioning.", "All of one atom's couplings add up to: Ir +80.4 meV. In such a sum each counts as positive where it favours this order. The model fades them out between 12 and 24 Å, and each sum is of the faded ones, though the chief couplings are given whole. In the model, parallel spins lie 3.8 meV per spin above this order, with the structure held.", "In the model this order is stable against every small turn, so no spiral, canting or other order lies lower.", "The magnons are from linear spin-wave theory without anisotropy. The higher magnons would be broadened by the electrons' spin flips.", "The response is on a k-mesh of 600 points, with a smearing of 0.1 eV. The DFT code warned that this smearing is too wide for a gap on that mesh, so the couplings may be far from those at 0 K.", "A metal's distant couplings converge slowly. In our test on 142 metals of up to 16 atoms, by the force theorem, a k-mesh 1.5 times as fine, with the couplings faded out by 36 Å, changed the mean-field temperature by a median 1%. It changed those stiffnesses and magnon speeds that we would give as values by a median 3%, and one in ten by over 14%, and it reversed the order's stability against small turns in 9 of the metals.", "The remaining notes are on the crystal's structure and ground state.", "The gap with spin–orbit coupling isn't given, since it didn't pass our checks.", "The Ir ions lie on a symmetry axis and, by a rough count from the net moment, may have their d level partly filled. Uniform strains that split it led to no clearly lower state, but no run started from a Jahn–Teller distortion that alternates from ion to ion. So r²SCAN could have missed a gap that needs such a distortion, or an order of the orbitals or charges.", "By the formula's charges, its Ir has four 5d electrons, and in an octahedron spin–orbit coupling usually leaves such an ion with no moment (J = 0). So the real crystal may well have no moments on Ir, and no order of them. In our tests K₂OsBr₆ and Ba₂YIrO₆ kept their moments even with the coupling, though both are really non-magnetic (Warzanowski et al., doi:10.1103/PhysRevB.108.125120, 2023; and Hammerath et al., arXiv:1707.06027, 2017)."]}, "run_times": {"this_property": ["r²SCAN single point (18 atoms, 75 k-points, spin-polarised, light settings): 25 s on 4 vCPUs (Intel Xeon).", "r²SCAN single point with exchange couplings (18 atoms, 600 k-points, spin-polarised): 5.4 min on 16 vCPUs (Intel Xeon).", "UppASD, classical Heisenberg Monte Carlo temperature scan with the model's ground state and spin waves (2 spins and 556 couplings per cell, supercells of some thousands of spins): 3.7 min on 2 vCPUs (AMD EPYC).", "Together these used 96 vCPU-minutes."]}}